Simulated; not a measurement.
{"formula": "SrLaIn6", "space_group": "P4/mmm", "property": "orbital make-up of the electronic states", "method": {"name": "r²SCAN, with Löwdin's projections of the states", "program": "our DFT code", "known_error": "In our tests on 61 crystals, our DFT code and VASP agreed within 0.05 eV on a centre and 1 point on a share nine times in ten, but another choice of orbitals often changes a share by 10 to 60% of itself, and typically moves a centre by 0.1 eV, or by 0.3 for an early metal's d and 0.7 for a metal's p."}, "notes": ["Our DFT code projects the states on free atoms' orbitals, made orthogonal by Löwdin's method, and our own script averages over energy, so counts and shares are approximate.", "A shell's centre is the mean energy of the middle 80% of its filled states, over all its element's atoms, and its marks are the means around their 10% and 90% points. Its count includes its share of the bonds, so a formally empty shell has one too.", "Energies are from the Fermi level, and states are counted down to −12 eV, or −17 for La 5d, In 5s and In 5p. A shell may have gaps between its marks, so its centre is a mean and needn't be a level. Weight in a distant band can pull a mark far out, and the centre too.", "Densities of states are of both spins, and are converged to about 5%, except beside narrow peaks and in dips. Those at the Fermi level are averaged over about 0.1 eV, so beside a steep edge they take in its tail.", "The rest of the states lies in shells that aren't named, such as most elements' outer s, or in no orbital, as between the atoms. Most metals' empty p shells aren't projected on, so their neighbours' counts and shares take in part of that weight.", "The empty d shell of Sr is projected on for the shares, and not for the counts.", "The d shells of Sr and La are wide enough to take in part of the neighbours' states, so their weight in the filled states and at the Fermi level can be too high.", "The f shell of La is empty in the free atom, so its count is mixed in from other states, and its weight in the filled states and at the Fermi level depends much on the projection.", "These states are calculated without spin–orbit coupling, which would split In 5p."], "structure": {"cell": {"a": 4.796, "c": 9.569}, "sites": [["Sr", "1a", 0, 0, 0], ["La", "1b", 0, 0, 0.5], ["In", "1c", 0.5, 0.5, 0], ["In", "1d", 0.5, 0.5, 0.5], ["In", "4i", 0, 0.5, 0.2509]], "relaxed_in": "r²SCAN", "starting_structure": "a calculated one, made by putting other elements into a structure from the Materials Project or the Crystallography Open Database and relaxing it with the learned potential PET-OMat"}, "values": {"filled_shells": {"La 5d": {"electrons_per_atom": 2.5, "centre_eV": -2.11, "lower_mark_eV": -5.6, "upper_mark_eV": -0.4}, "La 4f": {"electrons_per_atom": 0.1, "centre_eV": -1.19, "lower_mark_eV": -3.8, "upper_mark_eV": -0.1}, "In 5s": {"electrons_per_atom": 1.3, "centre_eV": -5.04, "lower_mark_eV": -7.5, "upper_mark_eV": -2.1}, "In 5p": {"electrons_per_atom": 1.9, "centre_eV": -2.39, "lower_mark_eV": -6.4, "upper_mark_eV": -0.5}}, "states_at_the_fermi_level_per_eV_per_atom": 0.56, "mean_states_per_eV_per_atom_in_ranges_from_the_fermi_level": {"−1.5 to 0 eV": 0.61, "−0.3 to 0 eV": 0.49, "0 to 0.3 eV": 0.59, "0 to 1.5 eV": 0.5}, "shares_at_the_fermi_level_percent": {"In 5p": 51, "La 5d": 17, "In 5s": 14, "Sr 4d": 12, "La 4f": 3, "the rest": 3}, "states_at_the_fermi_level_per_eV_per_atom_of_its_element": {"Sr 4d": 0.53, "La 5d": 0.75, "La 4f": 0.15, "In 5s": 0.11, "In 5p": 0.38}}, "ground_state": {"method": "r²SCAN", "program": "our DFT code", "energy_above_hull_meV_per_atom": 62, "magnetic_order": "none"}, "notes_on_the_results": {"notes": ["Within 1.5 eV of the Fermi level the density of states, per eV and atom and averaged over about 0.1 eV, is highest (0.87) at −1.30 eV. It stays above half of that from −1.78 to −0.43 eV, which reaches beyond those 1.5 eV. Within 1.5 eV of the Fermi level it is lowest (0.30) at +0.45 eV."]}, "run_times": {"this_property": ["Our DFT code, r²SCAN single point with density of states, 2 runs (8 atoms, 256 k-points, 1,372-point k-mesh for the density of states): 15 to 16 s each on 16 vCPUs (AMD EPYC).", "Of these, the runs added for the analysis of the shells (methods run: r²SCAN) used 4.3 vCPU-minutes.", "Of these, the runs added for the analysis of the Fermi level (methods run: r²SCAN) used 4.0 vCPU-minutes.", "A calculation may also rest on runs that weren't added for it."]}}